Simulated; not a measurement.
{"formula": "BaAlNbO5", "space_group": "C2/c", "property": "Seebeck coefficient against doping and temperature", "of": {"carriers": "electrons"}, "method": {"name": "Boltzmann equation at a constant relaxation time, on r²SCAN's bands with spin–orbit coupling", "program": "The DFT code and BoltzTraP2 26.3.1", "known_error": "In our only tests with gaps over 1 eV in r²SCAN, on three oxides and TiCoSb, whose gaps reach 2.2 eV, it fell short of all 14 measured coefficients, typically by a third."}, "notes": ["BoltzTraP2 interpolated the bands from 581 k-points that symmetry leaves distinct, and misses further points near the edges by about 1 meV.", "Each mass is that of one parabolic band with as many electrons and the same conductivity or Seebeck coefficient.", "While one sign of carrier conducts, the coefficient depends on how the relaxation time changes with energy, and not on its length. The second set of values has scattering in proportion to the density of states, which in doped crystals missed measurements by more, nearly always falling short, and sometimes had the wrong sign.", "Doping only moves the Fermi level in the static crystal's bands, which is crude at 10²¹ per cm³. Phonon drag and polarons are left out, and whether the crystal can be so doped or so heated isn't calculated.", "The remaining notes are on the crystal's structure and ground state.", "In a wide-gap oxide of Ti, V, Nb, Ta, Mo or W, the gap in r²SCAN is typically 0 to 15% below the measured edge of absorption, by our tests."], "caution": "Some of these results are doubtful; see the notes after them.", "structure": {"cell": {"a": 7.042, "b": 9.358, "c": 7.524, "beta": 114.39}, "sites": [["Ba", "4e", 0, 0.3321, 0.25], ["Al", "4e", 0, 0.6898, 0.25], ["Nb", "4a", 0, 0, 0], ["O", "4e", 0, 0.0556, 0.25], ["O", "8f", 0.0856, 0.1989, 0.605], ["O", "8f", 0.204, 0.4281, 0.8987]], "relaxed_in": "r²SCAN", "starting_structure": "a guess, made by putting other elements into a known structure and scaling its cell"}, "values": {"net_doping_per_cm3": [1e+18, 1e+19, 1e+20, 1e+21], "seebeck_coefficient_microvolt_per_K": {"300 K": [-718, -519, -322, -128], "600 K": [-780, -582, -384, -187], "900 K": [-814, -616, -418, -220]}, "seebeck_coefficient_with_scattering_by_density_of_states_microvolt_per_K": {"300 K": [-698, -500, -307, -136], "600 K": [-772, -573, -375, -178], "900 K": [-804, -606, -407, -209]}, "seebeck_coefficient_by_axis_microvolt_per_K": {"best conducting": {"300 K": [-722, -524, -326, -131], "600 K": [-783, -585, -387, -189], "900 K": [-816, -618, -419, -221]}, "second": {"300 K": [-668, -470, -272, -71], "600 K": [-720, -522, -323, -126], "900 K": [-764, -566, -368, -175]}, "third": {"300 K": [-642, -443, -245, -42], "600 K": [-696, -498, -300, -104], "900 K": [-790, -592, -396, -230]}}, "conductivity_over_relaxation_time_1e18_per_ohm_m_s": {"300 K": [0.015, 0.15, 1.5, 14], "600 K": [0.014, 0.14, 1.4, 14], "900 K": [0.013, 0.13, 1.3, 13]}, "conductivity_over_relaxation_time_by_axis_1e18_per_ohm_m_s": {"best conducting": {"300 K": [0.041, 0.41, 4.1, 40], "600 K": [0.04, 0.4, 4.0, 40], "900 K": [0.039, 0.39, 3.9, 38]}, "second": {"300 K": [0.0023, 0.022, 0.22, 1.5], "600 K": [0.0014, 0.014, 0.13, 1.1], "900 K": [0.001, 0.01, 0.099, 0.84]}, "third": {"300 K": [0.0011, 0.011, 0.11, 0.59], "600 K": [0.00057, 0.0057, 0.055, 0.38], "900 K": [0.00041, 0.0041, 0.04, 0.33]}}, "fermi_level_above_the_conduction_band_bottom_eV": {"300 K": [-0.15, -0.09, -0.03, 0.05], "600 K": [-0.35, -0.24, -0.12, 0.02], "900 K": [-0.57, -0.39, -0.21, -0.02]}, "conductivity_mass_in_electron_masses": {"300 K": [1.9, 1.9, 1.9, 2.0], "600 K": [2.0, 2.0, 2.0, 2.1], "900 K": [2.1, 2.1, 2.1, 2.1]}, "seebeck_mass_in_electron_masses": {"300 K": [5.7, 5.7, 5.6, 4.9], "600 K": [4.6, 4.6, 4.6, 4.3], "900 K": [4.0, 4.0, 4.0, 3.8]}, "highest_power_factor_over_relaxation_time_1e10_W_per_m_K2_s": {"300 K": 25, "600 K": 48, "900 K": 64}, "doping_at_that_power_factor_per_cm3": {"300 K": 6e+20, "600 K": 1e+21, "900 K": 1e+21}, "seebeck_coefficient_at_that_power_factor_microvolt_per_K": {"300 K": -169, "600 K": -187, "900 K": -220}, "gap_of_these_bands_eV": 3.46}, "ground_state": {"method": "r²SCAN", "program": "dft", "energy_above_hull_meV_per_atom": 56, "magnetic_order": "none"}, "notes_on_the_results": {"notes": ["The bands have a gap of 3.46 eV, against a gap of 3.47 eV without spin–orbit coupling.", "Within 0.3 eV of their bottom, the conduction bands have minima at the zone-boundary point k = (0.5, 0.5, 0) (2 valleys) and at the zone-boundary point k = (0, 1, 0) (one valley, 0.15 eV higher). Here k is in the reciprocal axes of the conventional cell. Valleys with a barrier of under 15 meV between them count as one.", "The values without an axis are for grains of all orientations side by side. In so low a symmetry the axes are the conductivity's principal ones, which are found anew at each doping and temperature. It can conduct under 5% as well along the second and along the third as it does at best, so the coefficient there is of little use.", "The highest power factor is sought among the dopings of 10¹⁷ to 10²¹ per cm³ that give the coefficient the carriers' own sign, and leave the Fermi level within 0.5 eV of the gap. At 600 and 900 K it is still rising at one of those limits."]}, "run_times": {"this_property": ["r²SCAN+SOC single point with band energies, 3 runs (16 atoms, 45 k-points): from 20 s (bands at 55 k-points) to 83 s (bands at 297 k-points) on 16 vCPUs (Intel Xeon), summing to 3.0 min.", "BoltzTraP2, band interpolation and Boltzmann transport (16 atoms, 17 bands, 581 irreducible k-points): 9 s on 4 vCPUs (Intel Xeon).", "BoltzTraP2, band interpolation and search for valleys (16 atoms, 17 bands, 581 irreducible k-points): 4 s on 4 vCPUs (Intel Xeon).", "Together these used 49 vCPU-minutes."]}}